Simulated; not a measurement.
{"formula": "AgBi2SbS5", "space_group": "Cmc2_1", "property": "band gap under pressure", "method": {"name": "r²SCAN+rVV10, from cells of slightly less and more volume with the shape and atoms relaxed, at 0 K", "program": "dft", "known_error": "In our tests of r²SCAN on nine mostly stiff crystals without moments, the gap's dE/d ln V was on average 1.0 eV from the measured one and its dE/dP 7 meV per GPa, though a soft crystal's error per GPa can be many times that."}, "notes": ["The remaining notes are on the crystal's structure and ground state.", "The ground state's two gaps alone don't show whether spin–orbit coupling has inverted the bands.", "r²SCAN+rVV10 puts Cu's and Ag's filled d levels too high, so such a compound's gap is typically 0.6 to 1.1 eV too narrow, and can close.", "With spin–orbit coupling a gap in r²SCAN+rVV10 is usually too narrow, unless the bands are inverted, so it needn't be nearer the real one than the gap without."], "caution": "Some of these results are doubtful; see the notes after them.", "structure": {"cell": {"a": 3.932, "b": 16.979, "c": 13.189}, "sites": [["Ag", "4a", 0, 0.0642, 0], ["Bi", "4a", 0, 0.3752, 0.1962], ["Bi", "4a", 0, 0.4153, 0.7916], ["Sb", "4a", 0, 0.2661, 0.4439], ["S", "4a", 0, 0.0107, 0.1734], ["S", "4a", 0, 0.1205, 0.4424], ["S", "4a", 0, 0.2171, 0.7664], ["S", "4a", 0, 0.2208, 0.0675], ["S", "4a", 0, 0.4478, 0.3785]], "relaxed_in": "r²SCAN+rVV10", "starting_structure": "a calculated one from the Alexandria database"}, "values": {"gap_slope_with_pressure_meV_per_GPa": -27.3, "gap_slope_with_log_volume_eV": 1.02, "least_direct_gap_slope_with_log_volume_eV": 0.77, "hydrostatic_bulk_modulus_GPa": 37.2}, "ground_state": {"method": "r²SCAN+rVV10", "program": "dft", "energy_above_hull_meV_per_atom": 51, "band_gap_eV": 0.71, "band_gap_with_spin_orbit_eV": 0.46, "magnetic_order": "none"}, "notes_on_the_results": {"notes": ["With 2% less and more volume (steps of 0.02 in ln V), and the shape and atoms relaxed, the pressure changes by +0.79 and −0.70 GPa, which is a bulk modulus of 37.2 GPa. Each 1% of volume changes a by 0.15%, b by 0.32% and c by 0.53%.", "The r²SCAN+rVV10 gap changes by −21 meV when squeezed and by +20 meV when stretched, so dE/d ln V is 1.02 eV and dE/dP is −27.3 meV per GPa.", "The least direct gap changes by −15 meV when squeezed and by +15 meV when stretched, so its dE/d ln V is 0.77 eV and its dE/dP is −20.6 meV per GPa.", "A slope of under 1 eV in the volume is within the method's error, so even its sign is unsure.", "Spin–orbit coupling may invert the bands, and these values, which leave it out, could then be far off."]}, "run_times": {"this_property": ["r²SCAN+rVV10 relaxation in a fixed cell, 8 runs (18 atoms, 120 k-points): from 39 s (7 steps) to 82 s (8 steps) on 16 vCPUs, summing to 7.3 min.", "r²SCAN+rVV10 single point with band energies, 3 runs (18 atoms, 81 k-points, bands at 56 k-points): 18 to 26 s each on 16 vCPUs (Intel Xeon), summing to 65 s.", "Together these used 2.2 vCPU-hours."]}}